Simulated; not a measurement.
{"formula": "Hf3ZrO8", "space_group": "P-1", "property": "thermal expansion", "method": {"name": "the quasi-harmonic approximation to first order (Grüneisen's relation), by finite displacements in r²SCAN", "program": "The DFT code for the forces and stresses, with our own scripts for the phonons and their sums", "known_error": "In our test of r²SCAN on 31 insulators without moments, mostly simple and all bonded in three dimensions, which left out unsettled results, the mean coefficient near 300 K was typically 9% from the measured one, and nine in ten were within 20%."}, "notes": ["Wavevectors q are in the reciprocal axes of the conventional cell.", "The values leave out spin–orbit coupling.", "The remaining notes are on the crystal's structure and ground state.", "The gap in r²SCAN is typically 20 to 30% too narrow, by our tests."], "caution": "Some of these results are doubtful; see the notes after them.", "values": {"mean_linear_expansion_at_300_K_1e-6_per_K": null}, "structure": {"cell": {"a": 5.124, "b": 5.304, "c": 10.385, "alpha": 89.94, "beta": 89.92, "gamma": 80.54}, "sites": [["Hf", "2i", 0.2232, 0.2082, 0.4791], ["Hf", "2i", 0.2236, 0.2084, 0.9794], ["Hf", "2i", 0.2244, 0.7089, 0.7712], ["Zr", "2i", 0.224, 0.7088, 0.2711], ["O", "2i", 0.0497, 0.9791, 0.1281], ["O", "2i", 0.0504, 0.4769, 0.1206], ["O", "2i", 0.0526, 0.9777, 0.6284], ["O", "2i", 0.0536, 0.4797, 0.6207], ["O", "2i", 0.4289, 0.3458, 0.8335], ["O", "2i", 0.4303, 0.342, 0.3333], ["O", "2i", 0.4306, 0.844, 0.4175], ["O", "2i", 0.4314, 0.8451, 0.9164]], "relaxed_in": "r²SCAN", "starting_structure": "an ordered model of a disordered alloy, made by putting other elements into a structure from the Materials Project or the Crystallography Open Database and relaxing it with the learned potential PET-OMat"}, "ground_state": {"method": "r²SCAN", "program": "dft", "energy_above_hull_meV_per_atom": 0, "magnetic_order": "none"}, "notes_on_the_results": {"notes": ["The expansion isn't settled, since its modes vary too much over the zone: a set of wavevectors and a finer one give mean linear coefficients of 6.5 and 6.0 × 10⁻⁶/K, and differ by up to 1.8 in one direction. The numbers that follow may be far off, and aren't counted as results. The phonons are frozen waves at 4 special wavevectors, in supercells of up to 48 atoms, with the crystal pulled and pushed by up to 0.8%. As a check, a set that samples the zone more coarsely (2 special wavevectors, in supercells of up to 48 atoms) gives a mean coefficient of 6.5 × 10⁻⁶/K and a mean Grüneisen parameter of 1.41, both at 300 K. In one direction the two sets' coefficients differ by up to 1.8 × 10⁻⁶/K. Both sets were chosen from the lattice alone, since none of the learned potentials could guide the choice.", "At 300 K the mean linear coefficient is 6.0 × 10⁻⁶/K: 5.9 along a, 9.8 along b and 1.7 along c. The mean coefficient is 2.4 at 100 K, 4.7 at 200 K, 6.7 at 400 K, 7.1 at 500 K, 7.4 at 700 K, 7.6 at 1000 K and 7.7 at 1300 K, and averages 7.2 from 300 to 1000 K. The modes and the stiffness are kept as at 0 K, so above 300 K a real crystal's coefficient usually rises further than these do.", "At 300 K the coefficient is the mean Grüneisen parameter, 1.31, times the heat capacity, 2.69 J/(K cm³), over three times the bulk modulus, 195.6 GPa by Reuss's bound, all at the volume that zero-point motion gives at 0 K. The first two multiply to the thermal pressure coefficient, by which the pressure rises at fixed volume: 3.53 MPa/K. The full quasi-harmonic approximation, which lets the crystal soften as it swells and here, as a simplification, takes each frequency as a straight line in the strain, gives 6.1 × 10⁻⁶/K, and in insulators tends to overshoot.", "The lowest third of the modes, at 157 cm⁻¹ on average and with 66% of their kinetic energy on Hf, have a Grüneisen parameter of 1.24, and add 2.4 × 10⁻⁶/K to the mean coefficient. For the middle third (351 cm⁻¹, 81% on O) those are 1.53 and 2.4, and for the highest (595 cm⁻¹, 98% on O) 1.12 and 1.2. In the coarser set of wavevectors the parameters differ from these by up to 0.23, and the frequencies by up to 2%. Modes with a negative Grüneisen parameter cancel under 1% of what the rest adds. In the coarser set that share is 0%.", "In so low a symmetry the expansion's principal directions needn't be the cell's axes. The three principal coefficients are 1.7, 5.3 and 11.1 × 10⁻⁶/K at 300 K. The lowest lies at 87° to a, 89° to b and 3° to c, and the highest at 71° to a, 28° to b and 89° to c. At that rate α changes by 0.00°, β changes by −0.03° and γ changes by +0.24° for each 1000 K.", "Zero-point motion changes the static crystal's volume by +0.61%, and warming to 300 K by a further +0.30%, which makes 11.71 Å³ per atom. That takes the bulk modulus from the static crystal's 193.3 GPa to 197.1. The heat capacity at 300 K is 18.9 J/(K·mol of atoms) at constant volume, and 19.0 at constant pressure.", "The calculated modes' frequencies follow, in cm⁻¹ at the volume of 0 K, with each one's Grüneisen parameter under an even pressure in brackets. At q = (0, 0, 1/2), which stands for 25.0% of the zone: 49 (2.35), 50 (2.22), 61 (1.70), 61 (1.53), 99 (2.43), 105 (2.03), 114 (2.90), 122 (2.29), 130 (2.26), 131 (2.62), 140 (1.51), 144 (1.19), 155 (2.28), 161 (1.63), 167 (0.22), 168 (1.12), 171 (1.41), 174 (0.94), 192 (1.11), 207 (0.78), 240 (1.46), 240 (1.18), 247 (1.26), 249 (1.64), 258 (1.63), 264 (0.99), 269 (0.94), 272 (0.99), 280 (1.02), 282 (1.01), 307 (0.31), 308 (0.40), 316 (2.59), 320 (1.04), 322 (2.76), 328 (1.49), 333 (2.34), 335 (2.16), 353 (1.51), 357 (1.56), 372 (2.14), 374 (2.25), 377 (2.42), 379 (2.41), 412 (1.95), 416 (1.88), 473 (0.50), 480 (0.75), 482 (0.73), 483 (1.20), 488 (0.78), 492 (0.73), 515 (0.71), 515 (0.63), 538 (1.30), 539 (1.21), 542 (1.26), 543 (1.28), 561 (0.80), 562 (0.70), 592 (1.73), 592 (1.82), 603 (1.51), 607 (1.43), 694 (1.15), 696 (1.18), 720 (1.25), 724 (1.23), 739 (1.12), 743 (1.14), 758 (0.91), 759 (0.93). At q = (0, 1/2, 1/2), which stands for 25.0% of the zone: 92 (1.75), 94 (1.76), 97 (2.18), 97 (1.71), 111 (0.69), 116 (0.61), 118 (1.02), 120 (1.17), 136 (1.79), 141 (1.27), 143 (1.59), 143 (1.54), 171 (1.26), 172 (1.11), 186 (1.00), 191 (1.90), 192 (1.35), 198 (0.39), 208 (1.32), 210 (−0.32), 213 (1.29), 231 (0.66), 239 (1.00), 244 (−0.19), 245 (1.40), 250 (1.38), 263 (0.47), 265 (1.39), 279 (1.22), 281 (1.50), 287 (1.27), 289 (1.83), 340 (2.34), 342 (2.26), 345 (2.25), 349 (2.06), 375 (1.54), 377 (1.16), 380 (1.43), 380 (1.52), 414 (1.11), 417 (1.21), 419 (1.20), 420 (1.18), 449 (1.43), 455 (1.38), 456 (1.57), 461 (1.44), 467 (1.68), 468 (1.57), 471 (1.63), 473 (1.62), 493 (0.79), 494 (0.78), 496 (0.82), 498 (0.85), 564 (1.25), 565 (1.16), 567 (1.15), 569 (1.11), 582 (1.32), 586 (1.26), 589 (1.34), 589 (1.29), 680 (1.08), 683 (1.08), 2 × 684 (1.08), 2 × 741 (1.03), 744 (1.02), 745 (1.05). At q = (1/2, 0, 1/2), which stands for 25.0% of the zone: 91 (0.83), 92 (0.79), 98 (0.51), 98 (0.45), 110 (2.18), 111 (1.98), 118 (2.47), 126 (1.35), 128 (1.53), 131 (2.16), 134 (1.89), 135 (1.74), 161 (0.43), 163 (1.82), 164 (0.22), 177 (2.06), 197 (0.38), 198 (0.62), 203 (1.35), 204 (1.44), 230 (0.04), 234 (0.50), 236 (1.81), 247 (1.66), 254 (0.97), 255 (1.69), 257 (1.63), 262 (0.97), 264 (0.33), 268 (1.42), 306 (1.23), 307 (1.51), 326 (2.29), 327 (2.10), 329 (2.29), 336 (2.08), 346 (1.83), 348 (1.93), 354 (1.64), 355 (1.65), 385 (2.44), 386 (2.62), 404 (0.66), 405 (0.70), 426 (1.40), 430 (1.36), 452 (0.78), 453 (0.77), 466 (1.22), 471 (1.20), 483 (0.71), 489 (0.50), 527 (0.88), 530 (0.93), 534 (1.09), 535 (1.11), 550 (1.11), 552 (1.12), 559 (1.66), 560 (1.73), 561 (1.53), 562 (1.53), 596 (0.88), 597 (0.90), 659 (1.04), 661 (1.07), 693 (1.17), 693 (1.18), 756 (1.24), 756 (1.21), 771 (1.09), 771 (1.12). At q = (1/2, 1/2, 1/2), which stands for 25.0% of the zone: 99 (1.03), 101 (0.94), 104 (0.95), 106 (0.89), 111 (1.36), 115 (1.49), 119 (1.37), 120 (1.22), 135 (1.56), 135 (1.07), 140 (0.81), 145 (1.09), 147 (1.44), 158 (1.38), 159 (0.71), 163 (0.76), 199 (0.36), 203 (−0.53), 214 (−0.79), 219 (−0.07), 222 (−0.47), 237 (0.37), 238 (1.35), 244 (1.29), 245 (2.09), 267 (2.07), 273 (2.17), 275 (2.23), 300 (0.93), 301 (1.07), 305 (1.41), 306 (0.86), 345 (2.04), 348 (1.97), 352 (1.99), 354 (2.05), 383 (1.41), 387 (1.45), 388 (1.33), 391 (1.32), 413 (1.28), 418 (1.21), 422 (1.08), 422 (1.35), 445 (1.38), 450 (1.29), 453 (1.34), 455 (1.43), 484 (1.40), 484 (1.34), 490 (1.01), 490 (1.31), 500 (1.22), 500 (0.99), 507 (0.94), 508 (0.96), 529 (1.15), 530 (1.11), 531 (1.15), 534 (1.21), 569 (1.31), 570 (1.28), 571 (1.32), 576 (1.27), 668 (1.08), 2 × 671 (1.09), 674 (1.07), 757 (1.12), 757 (1.13), 760 (1.11), 760 (1.13).", "In DFT the crystal has no imaginary mode at the wavevectors that were calculated for these numbers, at the volume that it has at rest. But in the learned potentials PET-OMAD, PET-MAD and PET-OMat, which relax the structure in place of DFT, the crystal has imaginary modes of 40i, 38i and 42i cm⁻¹ at rest or under a slight strain. None of the distortions that DFT tried, which a separate search in learned potentials chose and which were frozen in with nothing relaxed, lowers its energy by as much as 0.3 meV per atom. If it has a very soft mode after all, so few wavevectors miss what that adds. Left out are defects, melting and other changes of phase, and any anharmonicity beyond the modes' shift with strain.", "A separate calculation of its harmonic spectrum, by frozen waves, found no imaginary mode at its own wavevectors."]}, "run_times": {"this_property": ["The learned potential PET-OMAD, relaxation, and quasi-harmonic phonons in supercells (24-atom unit cell): 4.1 min on 16 vCPUs (AMD EPYC).", "The learned potential PET-MAD, relaxation, and quasi-harmonic phonons in supercells (24-atom unit cell): 4.7 min on 16 vCPUs (AMD EPYC).", "The learned potential PET-OMat, relaxation, and quasi-harmonic phonons in supercells (24-atom unit cell): 5.4 min on 16 vCPUs (Intel Xeon).", "The learned potential PET-MAD, search for soft phonons and shears in small supercells, with nothing relaxed (24-atom unit cell, 8 irreducible q-points): 91 s on 4 vCPUs (AMD EPYC).", "The learned potential PET-OMat, search for soft phonons and shears in small supercells, with nothing relaxed (24-atom unit cell, 8 irreducible q-points): 66 s on 4 vCPUs (AMD EPYC).", "r²SCAN single point, 1909 runs: from 6 s (24 atoms, 96 k-points) to 43 s (48 atoms, 25 k-points) on 16 vCPUs, summing to 13 h.", "Together these used 208 vCPU-hours."]}}